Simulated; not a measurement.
{"title": "A matched pair for the selective deposition of Mo: MoO₂(acac)₂, with SiMe₃(NMe₂) as the inhibitor, on Mo(110) and on Si₃N₄", "precursor": "MoO₂(acac)₂ [bis(acetylacetonato)dioxomolybdenum]", "inhibitor": "SiMe₃(NMe₂) [(dimethylamino)trimethylsilane]", "co-reactant": "H₂ [hydrogen]", "series": ["Selective deposition: each precursor, after SiMe₃(NMe₂) [(dimethylamino)trimethylsilane], on two surfaces. The first is bare Mo(110), and the second is amorphous Si₃N₄ with 4.3 NH₂ and 4.3 NH per nm²", "Selective deposition: MoO₂(acac)₂ [bis(acetylacetonato)dioxomolybdenum], after each inhibitor, on two surfaces. The first is bare Mo(110), and the second is amorphous Si₃N₄ with 4.3 NH₂ and 4.3 NH per nm²"], "method": "Plane-wave PAW DFT, on periodic slabs. Learned potentials quenched any glass and proposed the poses and paths, and r²SCAN+rVV10 refined the lowest, so it gives the structures, bond lengths and charges. The other functionals' energies are single points on those structures, with hybrids only where the slab has a gap. A lower pose or path may exist, and only a few sorts of first reaction were searched. On a layer those were up to three sorts at what is left of the surface, and one attack on the inhibitor.", "known_errors": "Such calculations failed our test of whether they predict a measured selectivity. A kinetic rule, which we fixed beforehand, turned their energies into a call of growth on one surface, on the other, or with no selectivity. It was right for 22 of 50 published cases (44%), where always saying “no selectivity” is right for 25. Of the 25 selective cases it got 6 and had 3 backwards, and it called 9 of the other 25 selective. Where all the functionals agreed it was right for 19 of 38. On 24 further cases it got 11, as does that same guess. This tests the slabs, the energies and that rule together, and says nothing of any one energy's accuracy. The simpler comparisons of rates that are given here weren't tested themselves, and neither they nor the methods' agreement should be read as a forecast of whether or where a film grows. Each surface is one small, ideal patch, which is taken to stay as it is. A rate is that of the most reactive site that was found, however scarce, so a face with few such sites can seem as reactive as one with many. Steps, grain boundaries, dirt, later reactions, the precursor's decomposition in the gas and the growth of nuclei are left out, so a ratio of first steps' rates isn't a film's selectivity. This method's transition states missed our check against measurements: r²SCAN+rVV10 put 18 of 19, mostly of small molecules on silicon and metals, lower against the gas than experiments do, and was off by 0.38 eV on average (76% of their mean size, or 3.7 decades in a rate at 250 °C), and rev-vdW-DF2 by 0.30 eV (59%). A second check judged r²SCAN+rVV10's mean errors by pass marks that we fixed beforehand. Its measurements are mostly of small molecules, and its desorptions mostly of weakly bound ones, near 200 K. The 55 free-energy barriers to desorption from metals were 22% off, mostly too high, which passes, but is no better than guessing one value for all (rev-vdW-DF2 was 30% off, mostly too low, and misses). Without Au and Ag r²SCAN+rVV10's error is 32%, which would miss. The 31 on bare oxides and graphite were 18% off, which passes (rev-vdW-DF2 was 29% off, and misses). The 20 prefactors of desorption were 1.5 decades off, mostly too high, which only just passes, but is no better than guessing one value for all. The 16 free-energy barriers to a first reaction on metals were 26% off, mostly too low, which misses (rev-vdW-DF2 was 26% off, mostly too low, and misses). The 14 free-energy barriers to a layer's decomposition on metals were 51% off, mostly too high, which misses, and is no better than guessing one value for all (rev-vdW-DF2 was 50% off, and misses). The worst was four times too high, in a perfect layer that left its fragments no free site, and 3 more layers gave no value. The 10 chances that a precursor reacts at a collision were 4.2 decades off, too high in 8, which misses, and is no better than guessing one value for all (rev-vdW-DF2 was 4.0 decades off, too high in 8, and misses). About half of those references are our estimates from the dose that saturates a face, whereas the calculation is for its best site. The 12 chances that H₂ or CH₄ reacts at a collision with a metal were 1.6 decades off, too high in 12, which passes (rev-vdW-DF2 was 1.0 decades off, too high in 10, and passes). The 43 full layers' densities were 27% off, which misses. On metals the outcome was right for 42 of 43 molecules that react on heating, and 18 of 27 that leave whole, which misses. Another 5 of its slowest cases hadn't ended. No rate was checked for a precursor of Mo, Ru or Hf, on a native oxide, or for any precursor on a layer. The Si₃N₄ slab isn't in its lowest form. The values here count from the slab as it was prepared, unless they say otherwise.", "definitions": "Energies are electronic ones, in eV, with no zero-point term. A binding energy, a top and a reaction energy count from the surface and the molecule apart, and are negative where they lie lower. A reaction's top is its highest saddle, or what stands in for one, and its products may lie higher still. Its barrier is that top above the whole molecule's bound state, as it's given. No barrier was searched between that state and the gas or a path's start, so the desorption barrier is taken as the binding's size. A reaction's values are those of the site where its path was followed, and its product may lie lower at another. A table of the fastest reaction's rates takes each method's own fastest at each temperature. But on a layer each reaction's way in from the gas was followed too, and gives the top where it's the harder step. A layer's loss counts from the intact layer, with any co-reactant apart. It's that of one of the better-held molecules, so a weaker one may go sooner, and the last ones later. A method that has no value for it is given r²SCAN+rVV10's in the fates. Those and the uptakes are a freshly dosed layer's, before any co-reactant. A star marks what is bound to the surface, and ·H a molecule or ligand that has taken up a hydrogen.", "rates": {"about": "Rates are by transition-state theory, from each named method's energies on r²SCAN+rVV10's structures, with a value for each temperature. The spread is the range of the methods' logarithms. rev-vdW-DF2 and optB88-vdW are close kin, so their agreement shows little. Gases are ideal, with their translation, rigid rotation, symmetry number and spin. Calculated vibrations are r²SCAN+rVV10's harmonic ones, of the whole molecule and of the surface's light atoms that it engages. A small imaginary one counts as real, and any under 50 cm⁻¹ is raised to that. Estimated vibrations come from a rule of ours, which turns a gas's rigid motions into soft vibrations and is fitted to calculated ones, so their prefactors are only typical ones. On 919 calculated states, most of them outside that fit, it misses the free energy's thermal part by 12% on average (about 13-fold in a rate at 280 °C), and by far more with bulky ligands, so it's shifted to match a like calculated state where there is one. For a bulky precursor that is bonded or reacting on an insulator's layer, that shift instead comes from fits of ours to how tightly its structure is held, made on about 4,000 calculated states. With each face left out in turn, they miss those states' thermal part by 5% on average (about threefold in a rate at 250 °C). They're less sure in the most crowded states, and at a top that is no saddle. On a conductor's layer the same fits are used, and are less sure, since they were made on insulators. They're corrected there by half of their mean miss on the clean face, for that precursor or else for others. Every site is taken to cover 0.2 nm², to match the calculated one, to ignore its neighbours and to trap each molecule that strikes it while it's empty. Desorption follows from that by detailed balance. “At once” marks a constant over kT/h, about 10¹³ s⁻¹, where this theory fails and no spread is given. A reaction's rate is how fast an unreacted site is converted for good, if that were its only reaction. A product can fall back until its by-product leaves, or until a further step uses it up, which is assumed to take a second. Only the time that a site spends unreacted is counted, so a rate can exceed that step's. A layer's group that leaves as a molecule counts as lost only once it's in the gas. An H atom that splits off an arriving molecule on a metal is assumed not to return. The rate includes the wait for a molecule, so it can't exceed the collisions, and methods that all reach that limit may still differ on the barrier. Tunnelling, other conformers and a weakly bound molecule's free gliding are left out, so the spread isn't the whole error. These are single steps on an ideal face, and not rates of growth.", "celsius": [150, 250, 350], "pressures_Pa": {"precursor": 10, "inhibitor": 100, "co-reactant": 100}}, "surfaces": {"Mo(110)": {"is": "bare Mo(110)", "work_function_eV": {"r²SCAN+rVV10": 4.75}}, "Si₃N₄": {"is": "amorphous Si₃N₄ with 4.3 NH₂ and 4.3 NH per nm²", "note": "This is one patch of 1.2 nm² of one glass, whose sites differ from each other and from other patches'. Its top has tetrahedra that share an edge, which may be unusually reactive.", "slab's_band_edges_from_the_vacuum_eV": {"r²SCAN+rVV10": {"highest_filled": -4.53, "lowest_empty": -0.76}, "HSE06-D3(BJ)": {"highest_filled": -5.15, "lowest_empty": -0.75}}}}, "precursor_on_the_clean_surfaces": {"Mo(110)": {"cell": "1.54 nm², 88 atoms before the gas, 3×3 k-points and 540 eV", "doubts": ["Some of these results are doubtful; see the notes after them."], "whole_molecule": {"held_by": "3 bonds between its Mo and the face's Mo, 7 bonds between its O and the face's Mo and 4 bonds between its C and the face's Mo", "shortest_distances_Å": {"its Mo to the face's Mo": 2.65, "its O to the face's Mo": 2.0, "its C to the face's Mo": 2.25}, "its_most_stretched_bond": "Mo–O, by 22%", "bader_charge_of_the_bound_molecule_e": -2.66, "binding_energy_eV": {"r²SCAN+rVV10": -6.31, "rev-vdW-DF2": -5.73, "optB88-vdW": -5.69, "spread": "0.62 eV (10%)"}, "vibrations": "calculated", "desorption": {"log10_prefactor_per_second_at_250_C": 22.5, "log10_rate_constant_per_second": {"r²SCAN+rVV10": [-52.9, -38.5, -28.7], "rev-vdW-DF2": [-46.1, -32.9, -24.1], "optB88-vdW": [-45.5, -32.5, -23.7], "spread": [7.4, 6.0, 5.0]}}}, "fastest_reaction_by_r²SCAN+rVV10_at_250_C": {"equation": "MoO₂(acac)₂ → C₁₀H₁₃MoO₆* + H*, by C–H scission", "doubts": ["Some of these results are doubtful; see the notes after them."], "sort": "scission of one of its C–H bonds", "lengths_at_its_top_Å": {"C–H, parting": 1.47}, "bader_charge_of_the_gas's_atoms_at_its_end_e": -3.12, "barrier_eV": "Its top lies below the bound state that is given.", "top_eV": {"r²SCAN+rVV10": -6.53, "rev-vdW-DF2": -5.83, "optB88-vdW": -5.74, "spread": "0.79 eV (12%)"}, "reaction_energy_eV": {"r²SCAN+rVV10": -7.45, "rev-vdW-DF2": -6.67, "optB88-vdW": -6.62, "spread": "0.83 eV (11%)"}, "vibrations": "calculated", "notes_on_the_results": {"doubts": ["Its reaction energy is that of a lower form of the product, to which no way was calculated."]}}, "log10_rate_of_the_fastest_reaction_per_site_per_second": {"r²SCAN+rVV10": [4.2, 4.1, 4.1], "rev-vdW-DF2": [4.2, 4.1, 4.1], "optB88-vdW": [4.2, 4.1, 4.1], "spread": [0.0, 0.0, 0.0]}, "other_reactions": [{"equation": "MoO₂(acac)₂ → MoO(acac)₂* + O*", "doubts": ["Some of these results are doubtful; see the notes after them."], "r²SCAN+rVV10": {"top_eV": -6.34, "reaction_energy_eV": -7.48}, "notes_on_the_results": {"doubts": ["Another proposed path, which might be lower, came to nothing in DFT.", "Its top has no imaginary vibration among the atoms that were moved, so it's very flat, or needs more of the face to move.", "One of its bonds parts where no saddle was located, so its saddle is that of another stage.", "In its product's settled form a further bond (Mo–O) is 33% longer than in the gas, and so has all but parted.", "Its reaction energy is that of a lower form of the product, to which no way was calculated."]}}], "notes_on_the_results": {"doubts": ["The bound molecule has a bond far longer than in the gas (Mo–O, by 22%), so it's only loosely called whole.", "One of its paths starts from a minimum at about -6.7 eV in r²SCAN+rVV10, which lies below the bound molecule but wasn't counted as whole. A molecule that settles there is held more firmly, and may face higher barriers, than is given."]}}, "Si₃N₄": {"cell": "2.33 nm², 210 atoms before the gas, 1×1 k-points and 540 eV", "doubts": ["Some of these results are doubtful; see the notes after them."], "whole_molecule": {"held_by": "1 hydrogen bond between its O and the face's H", "shortest_distances_Å": {"its O to the face's H": 2.16}, "bader_charge_of_the_bound_molecule_e": -0.04, "binding_energy_eV": {"r²SCAN+rVV10": -1.21, "rev-vdW-DF2": -1.01, "optB88-vdW": -1.36, "HSE06-D3(BJ)": -1.36, "spread": "0.35 eV (29%)"}, "vibrations": "calculated", "desorption": {"log10_prefactor_per_second_at_250_C": 19.5, "log10_rate_constant_per_second": {"r²SCAN+rVV10": [6.3, 8.9, 10.6], "rev-vdW-DF2": [8.6, 10.7, 12.1], "optB88-vdW": [4.5, 7.4, 9.3], "HSE06-D3(BJ)": [4.5, 7.4, 9.3], "spread": [4.1, 3.3, 2.8]}}}, "fastest_reaction_by_r²SCAN+rVV10_at_250_C": {"equation": "N–H* + MoO₂(acac)₂ → N–MoO₂(acac)* + Hacac", "doubts": ["Some of these results are doubtful; see the notes after them."], "sort": "exchange of its acac with the face's N–H", "lengths_at_its_top_Å": {"N–H, parting": 1.5, "H–O, forming": 1.1, "Mo–N, forming": 2.06}, "barrier_eV": {"r²SCAN+rVV10": 0.72, "rev-vdW-DF2": 0.68, "optB88-vdW": 0.71, "HSE06-D3(BJ)": 0.66, "spread": "0.06 eV (8%)"}, "top_eV": {"r²SCAN+rVV10": -0.49, "rev-vdW-DF2": -0.33, "optB88-vdW": -0.65, "HSE06-D3(BJ)": -0.7, "ωB97M-V": -0.49, "spread": "0.37 eV (76%)"}, "reaction_energy_with_the_by_product_in_the_gas_eV": {"r²SCAN+rVV10": -0.03, "rev-vdW-DF2": -0.05, "optB88-vdW": -0.16, "HSE06-D3(BJ)": -0.38, "ωB97M-V": -0.02, "spread": "0.36 eV"}, "the_same_with_the_product_settled_to_a_lower_form_which_the_rates_do_not_use_eV": {"r²SCAN+rVV10": -0.21, "rev-vdW-DF2": -0.21, "optB88-vdW": -0.33, "HSE06-D3(BJ)": -0.59, "ωB97M-V": -0.25, "spread": "0.38 eV (181%)"}, "desorption_barrier_of_the_by_product_eV": {"r²SCAN+rVV10": 0.81, "rev-vdW-DF2": 0.62, "optB88-vdW": 0.84, "HSE06-D3(BJ)": 0.69, "ωB97M-V": 0.86, "spread": "0.24 eV (30%)"}, "vibrations": "calculated", "log10_prefactor_per_second_at_250_C": 12.6, "notes_on_the_results": {"doubts": ["Another proposed path, which might be lower, came to nothing in DFT."]}}, "log10_rate_of_the_fastest_reaction_per_site_per_second": {"r²SCAN+rVV10": [3.0, 1.9, 1.1], "rev-vdW-DF2": [1.2, 0.4, -0.2], "optB88-vdW": [4.0, 3.3, 2.4], "HSE06-D3(BJ)": [4.1, 3.7, 2.8], "spread": [2.9, 3.3, 3.0]}, "other_reactions": [{"equation": "N–H* + MoO₂(acac)₂ → N–MoO(OH)(acac)₂*", "doubts": ["Some of these results are doubtful; see the notes after them."], "r²SCAN+rVV10": {"top_eV": -0.32, "reaction_energy_eV": -0.7}, "notes_on_the_results": {"doubts": ["At 250 °C its product mostly falls back.", "Its reaction energy is that of a lower form of the product, to which no way was calculated."]}}], "notes_on_the_results": {"doubts": ["D3's coefficients for Mo switch near these structures, by a step of about 0.13 eV for each such atom, so HSE06-D3(BJ)'s values are less sure."]}}}, "inhibitor_on_the_clean_surfaces": {"Mo(110)": {"cell": "1.12 nm², 64 atoms before the gas, 3×3 k-points and 510 eV", "whole_molecule": {"held_by": "1 bond between its N and the face's Mo", "shortest_distances_Å": {"its N to the face's Mo": 2.45}, "its_most_stretched_bond": "Si–N, by 5%", "bader_charge_of_the_bound_molecule_e": -0.12, "binding_energy_eV": {"r²SCAN+rVV10": -1.33, "rev-vdW-DF2": -1.1, "optB88-vdW": -1.15, "spread": "0.23 eV (17%)"}, "vibrations": "calculated", "desorption": {"log10_prefactor_per_second_at_250_C": 18.6, "log10_rate_constant_per_second": {"r²SCAN+rVV10": [3.2, 6.1, 8.1], "rev-vdW-DF2": [5.9, 8.4, 10.0], "optB88-vdW": [5.3, 7.9, 9.6], "spread": [2.7, 2.3, 1.9]}}}, "fastest_reaction_by_r²SCAN+rVV10_at_250_C": {"equation": "SiMe₃(NMe₂) → C₅H₁₄NSi* + H*, by C–H scission", "doubts": ["Some of these results are doubtful; see the notes after them."], "sort": "scission of one of its C–H bonds", "lengths_at_its_top_Å": {"C–H, parting": 1.43}, "bader_charge_of_the_gas's_atoms_at_its_end_e": -1.11, "barrier_eV": {"r²SCAN+rVV10": 0.41, "rev-vdW-DF2": 0.4, "optB88-vdW": 0.48, "spread": "0.08 eV (20%)"}, "top_eV": {"r²SCAN+rVV10": -0.92, "rev-vdW-DF2": -0.7, "optB88-vdW": -0.67, "spread": "0.25 eV (27%)"}, "reaction_energy_eV": {"r²SCAN+rVV10": -2.35, "rev-vdW-DF2": -2.03, "optB88-vdW": -1.97, "spread": "0.38 eV (16%)"}, "vibrations": "calculated", "log10_prefactor_per_second_at_250_C": 12.0, "notes_on_the_results": {"doubts": ["Its reaction energy is that of a lower form of the product, to which no way was calculated."]}}, "log10_rate_of_the_fastest_reaction_per_site_per_second": {"r²SCAN+rVV10": [5.4, 5.3, 5.3], "rev-vdW-DF2": [5.4, 5.3, 4.8], "optB88-vdW": [5.4, 5.2, 4.6], "spread": [0.0, 0.1, 0.7]}, "other_reactions": [{"equation": "SiMe₃(NMe₂) → SiC₄H₁₂N* + CH₃*", "doubts": ["Some of these results are doubtful; see the notes after them."], "r²SCAN+rVV10": {"top_eV": -0.85, "reaction_energy_eV": -2.36}, "notes_on_the_results": {"doubts": ["Its reaction energy is that of a lower form of the product, to which no way was calculated."]}}, {"equation": "SiMe₃(NMe₂) → SiMe₃* + NMe₂*", "doubts": ["Some of these results are doubtful; see the notes after them."], "r²SCAN+rVV10": {"reaction_energy_eV": -2.42}, "notes_on_the_results": {"doubts": ["No path was found.", "On its path the molecule comes near its periodic image, so the values include that contact."]}}]}, "Si₃N₄": {"cell": "1.16 nm², 105 atoms before the gas, 1×1 k-points and 510 eV", "whole_molecule": {"held_by": "1 hydrogen bond between its N and the face's H", "shortest_distances_Å": {"its N to the face's H": 2.12}, "bader_charge_of_the_bound_molecule_e": 0.01, "binding_energy_eV": {"r²SCAN+rVV10": -0.71, "rev-vdW-DF2": -0.63, "optB88-vdW": -0.85, "HSE06-D3(BJ)": -0.76, "ωB97M-V": -0.79, "spread": "0.22 eV (31%)"}, "vibrations": "calculated", "desorption": {"log10_prefactor_per_second_at_250_C": 17.7, "log10_rate_constant_per_second": {"r²SCAN+rVV10": [10.6, 12.0, 12.9], "rev-vdW-DF2": [11.5, 12.8, "at once"], "optB88-vdW": [9.0, 10.7, 11.8], "HSE06-D3(BJ)": [10.0, 11.5, 12.5], "ωB97M-V": [9.7, 11.3, 12.3], "spread": [2.5, 2.1, null]}}}, "fastest_reaction_by_r²SCAN+rVV10_at_250_C": {"equation": "N–H* + SiMe₃(NMe₂) → N–SiMe₃* + HNMe₂", "sort": "exchange of its NMe₂ with the face's N–H", "lengths_at_its_top_Å": {"N–H, parting": 1.58, "H–N, forming": 1.1, "Si–N, forming": 2.41}, "barrier_eV": {"r²SCAN+rVV10": 1.38, "rev-vdW-DF2": 1.32, "optB88-vdW": 1.37, "HSE06-D3(BJ)": 1.37, "ωB97M-V": 1.45, "spread": "0.13 eV (9%)"}, "top_eV": {"r²SCAN+rVV10": 0.67, "rev-vdW-DF2": 0.69, "optB88-vdW": 0.52, "HSE06-D3(BJ)": 0.61, "ωB97M-V": 0.66, "spread": "0.17 eV (25%)"}, "reaction_energy_with_the_by_product_in_the_gas_eV": {"r²SCAN+rVV10": -0.42, "rev-vdW-DF2": -0.34, "optB88-vdW": -0.43, "HSE06-D3(BJ)": -0.54, "ωB97M-V": -0.44, "spread": "0.20 eV (48%)"}, "desorption_barrier_of_the_by_product_eV": {"r²SCAN+rVV10": 0.5, "rev-vdW-DF2": 0.45, "optB88-vdW": 0.59, "HSE06-D3(BJ)": 0.53, "ωB97M-V": 0.55, "spread": "0.14 eV (28%)"}, "vibrations": "calculated", "log10_prefactor_per_second_at_250_C": 11.4}, "log10_rate_of_the_fastest_reaction_per_site_per_second": {"r²SCAN+rVV10": [-9.9, -8.2, -7.1], "rev-vdW-DF2": [-10.1, -8.4, -7.2], "optB88-vdW": [-8.0, -6.8, -5.9], "HSE06-D3(BJ)": [-9.2, -7.7, -6.6], "ωB97M-V": [-9.8, -8.1, -7.0], "spread": [2.1, 1.6, 1.3]}}}, "inhibitor_layers": {"Mo(110)": {"form": "a layer of SiC₅H₁₄N from SiMe₃(NMe₂), held by C–Mo and N–Mo bonds (SiMe₃(NMe₂) → SiC₅H₁₄N* + ½ H₂)", "molecules_in_the_cell": 3, "molecules_per_nm2": 2.0, "height_Å": 5.5, "bonds_to_the_face": {"C–Mo": {"for_each_molecule": 2.3, "mean_Å": 2.36}, "N–Mo": {"for_each_molecule": 1.0, "mean_Å": 2.44}}, "share_of_the_face_hidden_from_above": 0.82, "widest_opening_from_above_Å": 1.9, "widest_opening_with_one_missing_Å": 7.2, "energy_of_adding_the_first_eV": {"r²SCAN+rVV10": -1.64, "rev-vdW-DF2": -1.46, "optB88-vdW": -1.42, "spread": "0.22 eV (13%)"}, "loss_by_heat": {"equation": "C₅H₁₄NSi* → CH₂* + C₄H₁₂NSi*", "doubts": ["Only the scission of one of each molecule's Si–C bonds was searched. Its other bonds may part far sooner.", "Some of these results are doubtful; see the notes after them."], "top_eV": {"r²SCAN+rVV10": 0.28, "rev-vdW-DF2": 0.26, "optB88-vdW": 0.36, "spread": "0.10 eV (36%)"}, "reaction_energy_eV": {"r²SCAN+rVV10": -0.34, "rev-vdW-DF2": -0.27, "optB88-vdW": -0.13, "spread": "0.21 eV (62%)"}, "vibrations": "calculated and estimated", "log10_rate_of_crossing_its_top_per_molecule_per_second": {"r²SCAN+rVV10": [9.5, 10.1, 10.5], "rev-vdW-DF2": [9.8, 10.3, 10.7], "optB88-vdW": [8.6, 9.4, 9.9], "spread": [1.2, 0.9, 0.8]}, "notes_on_the_results": {"doubts": ["By r²SCAN+rVV10 at 250 °C its product mostly falls back, so its rate of crossing is an upper limit on its decomposing by this path.", "In C₅H₁₄NSi* → CH₂* + C₄H₁₂NSi* nothing was followed to the gas. Its products lie where the path ended, which may be far above their lowest places. So the molecule may decompose nearly as fast as it crosses that top."]}}, "loss_by_H₂": {"equation": "C₅H₁₄NSi* + H₂ → SiMe₃(NMe₂) + H*", "doubts": ["Some of these results are doubtful; see the notes after them."], "reaction_energy_with_the_by_product_in_the_gas_eV": {"r²SCAN+rVV10": 0.46, "rev-vdW-DF2": 0.46, "optB88-vdW": 0.58, "spread": "0.12 eV (26%)"}, "vibrations": "calculated", "notes_on_the_results": {"doubts": ["Its path passes through a minimum at -1.47 eV in r²SCAN+rVV10, and its rate includes the wait there, with another state's vibrations standing in for that minimum's.", "This is of H₂'s binding. The bound molecule has a bond far longer than in the gas (H–H, by 25%), so it's only loosely called whole.", "The layer is crowded, in that its weakest molecule gains 0.4 eV less than a lone one in r²SCAN+rVV10. Any one molecule's loss can relieve that, so a fast loss may only thin the layer."]}}}, "Si₃N₄": {"no_layer": "No layer was built, since by r²SCAN+rVV10 the whole molecule leaves within a second even at 100 °C, and no reaction that was found would leave a lasting product within an hour at 1 kPa and up to 400 °C."}}, "precursor_on_a_full_layer": {"Mo(110)": {"note": "These take the layer as given, though r²SCAN+rVV10 doesn't show it to stay at 150 or 250 or 350 °C.", "cell": "1.54 nm², with 151 atoms in the slab and its layer, 2×2 k-points and a cutoff of 540 eV", "doubts": ["Some of these results are doubtful; see the notes after them."], "not_searched": ["The products of scission of its Mo–O bond didn't keep their bonds as DFT relaxed them.", "The products of an attack at the N that anchors the inhibitor, with a ligand going to the face's Mo didn't keep their bonds as DFT relaxed them."], "whole_molecule": {"held_by": "bonding of its Mo to the face's Mo and bonding of its O to the face's Mo", "shortest_distances_Å": {"its O to the face's Mo": 2.06, "its Mo to the face's Mo": 2.47}, "height_of_its_Mo_above_the_undisturbed_layer's_highest_heavy_atom_Å": -2.1, "bader_charge_of_the_bound_molecule_e": -2.18, "binding_energy_eV": {"r²SCAN+rVV10": -3.69, "rev-vdW-DF2": -2.88, "optB88-vdW": -3.23, "spread": "0.81 eV (22%)"}, "vibrations": "estimated", "desorption": {"log10_prefactor_per_second_at_250_C": 23.3, "log10_rate_constant_per_second": {"r²SCAN+rVV10": [-20.1, -11.8, -6.2], "rev-vdW-DF2": [-10.4, -3.9, 0.4], "optB88-vdW": [-14.6, -7.3, -2.4], "spread": [9.7, 7.9, 6.6]}}}, "fastest_reaction_by_r²SCAN+rVV10_at_250_C": {"equation": "MoO₂(acac)₂ → C₁₀H₁₃MoO₆* + H*, by C–H scission", "doubts": ["Some of these results are doubtful; see the notes after them."], "sort": "scission of one of its C–H bonds", "lengths_at_its_top_Å": {"C–H, parting": 1.47}, "barrier_eV": {"r²SCAN+rVV10": 0.47, "rev-vdW-DF2": 0.29, "optB88-vdW": 0.45, "spread": "0.18 eV (38%)"}, "top_eV": {"r²SCAN+rVV10": -3.23, "rev-vdW-DF2": -2.58, "optB88-vdW": -2.77, "spread": "0.65 eV (20%)"}, "reaction_energy_eV": {"r²SCAN+rVV10": -5.42, "rev-vdW-DF2": -4.58, "optB88-vdW": -4.74, "spread": "0.84 eV (15%)"}, "vibrations": "estimated", "log10_prefactor_per_second_at_250_C": 11.8, "notes_on_the_results": {"doubts": ["Its saddle wasn't followed down to the reactants and the products.", "Its own way in had a hump, which isn't counted, since in the learned potential another pose gets to the face more easily. No path between the two was searched.", "The search moved inhibitors by up to 2.8 Å across the face, and the energies include that. No barrier to those moves was calculated, so the layer may block more than this shows."]}}, "log10_rate_of_the_fastest_reaction_per_site_per_second": {"r²SCAN+rVV10": [4.2, 4.1, 4.1], "rev-vdW-DF2": [4.2, 4.1, 4.1], "optB88-vdW": [4.2, 4.1, 4.1], "spread": [0.0, 0.0, 0.0]}, "notes_on_the_results": {"doubts": ["The search moved inhibitors by up to 2.8 Å across the face, and the energies include that. No barrier to those moves was calculated, so the layer may block more than this shows."]}}}, "precursor_on_a_layer_with_one_molecule_missing": {"Mo(110)": {"note": "These take the layer as given, though r²SCAN+rVV10 doesn't show it to stay at 150 or 250 or 350 °C.", "cell": "1.54 nm², with 130 atoms in the slab and its layer, 2×2 k-points and a cutoff of 540 eV", "not_searched": ["No further reaction was searched, since in the learned potential the precursor reacts freely with the face itself."], "whole_molecule": {"held_by": "bonding of its O to the face's Mo, bonding of its Mo to the face's Mo and bonding of its C to the face's Mo", "shortest_distances_Å": {"its O to the face's Mo": 1.88, "its Mo to the face's Mo": 2.73}, "height_of_its_Mo_above_the_undisturbed_layer's_highest_heavy_atom_Å": -2.4, "bader_charge_of_the_bound_molecule_e": -2.5, "binding_energy_eV": {"r²SCAN+rVV10": -5.73, "rev-vdW-DF2": -5.1, "optB88-vdW": -5.21, "spread": "0.63 eV (11%)"}, "vibrations": "estimated", "desorption": {"log10_prefactor_per_second_at_250_C": 22.9, "log10_rate_constant_per_second": {"r²SCAN+rVV10": [-44.8, -31.8, -23.0], "rev-vdW-DF2": [-37.4, -25.8, -18.0], "optB88-vdW": [-38.6, -26.9, -18.9], "spread": [7.4, 6.0, 5.0]}}}, "fastest_reaction_by_r²SCAN+rVV10_at_250_C": {"equation": "MoO₂(acac)₂ → C₁₀H₁₃MoO₆* + H*, by C–H scission", "sort": "scission of one of its C–H bonds", "lengths_at_its_top_Å": {"C–H, parting": 1.47}, "barrier_eV": {"r²SCAN+rVV10": 0.19, "rev-vdW-DF2": 0.19, "optB88-vdW": 0.22, "spread": "0.03 eV (16%)"}, "top_eV": {"r²SCAN+rVV10": -5.53, "rev-vdW-DF2": -4.92, "optB88-vdW": -4.99, "spread": "0.61 eV (11%)"}, "reaction_energy_eV": {"r²SCAN+rVV10": -6.22, "rev-vdW-DF2": -5.53, "optB88-vdW": -5.64, "spread": "0.69 eV (11%)"}, "vibrations": "estimated", "log10_prefactor_per_second_at_250_C": 12.8}, "log10_rate_of_the_fastest_reaction_per_site_per_second": {"r²SCAN+rVV10": [4.2, 4.1, 4.1], "rev-vdW-DF2": [4.2, 4.1, 4.1], "optB88-vdW": [4.2, 4.1, 4.1], "spread": [0.0, 0.0, 0.0]}}}, "comparison": {"about": "These are calculated steps on ideal slabs, and no forecast of whether or where a film grows, even where the methods agree. A rule that we built on such steps called 22 of 50 published cases of selective deposition rightly (44%), where always saying “no selectivity” gets 25. What follows comes from the same states as the rates above. The precursor's uptake is how often an empty site gains it for at least a second. Where the bound molecule stays that long, every collision is assumed to count, less any that a calculated saddle before that state turns back. Otherwise it's the collisions times the chance of its likeliest reaction that leaves its central atom there. It has a range where a product can fall back or carry that atom off, or where the whole molecule, if it ignored its neighbours, would fill most sites but leaves within a second, as the further step that uses that state up takes a second or no time. Where r²SCAN+rVV10 has a by-product leave within that second, its calculated exit is the further step, and gives no range. By our own criterion the inhibitor stays where a lone molecule takes the layer's form within 100 s at 100 Pa, and then can't return to the gas within a second. A form that loses an H to a metal, or an acidic one to a bare metallic nitride's N or a metal's adsorbed O (whose hop to the metal is assumed), stays instead unless it's over 0.2 eV uphill in free energy, with that H adsorbed or gone as H₂ at 0.1 Pa, and always where we lack the H's energy. The layer is then taken to be complete, unless heat removes one of its molecules, or takes one over the top of a scission on a metal (other than a β hydrogen's), within a second, which may only thin it, and the precursor then has no rate. Nor has it where a form that wouldn't last crosses such a top, or loses one of two fragments other than H, sooner than it returns to the gas. Otherwise, where no form stays the surface is taken to be clean, though a few molecules may still break there, and where only another form does, whose layer wasn't calculated, the precursor has no rate. A layer is full by our own cut-off on what a further molecule gains, and a missing molecule's site is as it was before the inhibitor came. Further bonds, cross-links and reactions of a molecule's leftover ligands are left out, and only a few sorts of loss were searched. A form that has given off a by-product is assumed not to return, though on a hydroxylated oxide it might, by taking a neighbouring OH's proton.", "the_inhibitor's_fate": {"Mo(110)": {"note": "These leave out a possible way of decomposing, which wasn't searched.", "r²SCAN+rVV10": ["thins or decomposes", "thins or decomposes", "thins or decomposes"], "rev-vdW-DF2": ["thins or decomposes", "thins or decomposes", "thins or decomposes"], "optB88-vdW": ["thins or decomposes", "thins or decomposes", "thins or decomposes"]}, "Si₃N₄": {"r²SCAN+rVV10": ["reacts too slowly to stay", "reacts too slowly to stay", "reacts too slowly to stay"], "rev-vdW-DF2": ["reacts too slowly to stay", "reacts too slowly to stay", "reacts too slowly to stay"], "optB88-vdW": ["reacts too slowly to stay", "reacts too slowly to stay", "reacts too slowly to stay"], "HSE06-D3(BJ)": ["reacts too slowly to stay", "reacts too slowly to stay", "reacts too slowly to stay"], "ωB97M-V": ["reacts too slowly to stay", "reacts too slowly to stay", "reacts too slowly to stay"]}}, "log10_of_the_precursor's_uptake_on_Mo(110)_over_that_on_Si₃N₄": {"without the inhibitor": {"r²SCAN+rVV10": [1.2, 2.2, 3.0], "rev-vdW-DF2": [3.0, 3.8, 4.2], "optB88-vdW": [0.1, 0.8, 1.7], "spread": [2.9, 3.0, 2.5]}}, "at_250_C": {"without the inhibitor": "By r²SCAN+rVV10, on Mo(110) the precursor binds by 6.3 eV and stays, and is assumed to be taken up at every collision, which is an upper limit, as any barrier on its way in is left out. On Mo(110) its bound state already has a bond far longer than in the gas, and so is partly reacted. On Si₃N₄ the precursor is taken up by reacting (N–H* + MoO₂(acac)₂ → N–MoO₂(acac)* + Hacac), at about 10^2 s⁻¹. On Si₃N₄ that reaction may have an easier way than the one that is given, so the rate may be too low. Its calculated uptake is at least tenfold faster on Mo(110) by r²SCAN+rVV10 and rev-vdW-DF2, but within tenfold on the two by optB88-vdW. It's over 1 s⁻¹ on both by all 3 methods."}}, "run_times": {"about": "Measured hours of all the calculations that this pair draws on, most of which other records share. A card is a GPU.", "programs": ["dft", "dft", "PET-MAD-S 1.6.0", "dft-python", "simple-dftd3 1.7"], "r²SCAN+rVV10": {"core_hours": 2468.13}, "rev-vdW-DF2": {"core_hours": 242.15}, "optB88-vdW": {"core_hours": 216.47}, "HSE06-D3(BJ)": {"core_hours": 38.82, "card_hours": 0.03}, "ωB97M-V": {"core_hours": 241.19, "card_hours": 0.07}, "searches, and other runs": {"core_hours": 744.11, "card_hours": 0.28}}}